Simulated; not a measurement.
{"series": "Ir(acac)3* + O* → Ir(CH3C(O)CC(CH3)O)(acac)2* + OH* (acac is acetylacetonate, C5H7O2) on Ir(211)", "what_changes": "the layer that covers the face", "about": "These values are gathered from the members' own records, and the series may have further members that aren't given here. A pair of members is compared in the methods that have both. The methods disagree on it if two put it in opposite orders, each by more than any stated margin, and it's otherwise too close to tell if one is within that margin. Signs are counted likewise. A percentage is null where the mean size is within the margin. Agreement between methods doesn't show that they're right.", "quantities": [{"quantity": "the top above the reactants, in eV", "methods_and_checks": ["Plane-wave PAW DFT. rev-vdW-DF2 made the structures and vibrations, from starts that learned potentials proposed, and r²SCAN+rVV10, optB88-vdW and RPBE are single points on those structures. optB88-vdW is close kin to rev-vdW-DF2, so their agreement shows little. RPBE has no dispersion, so it binds large fragments too weakly, to the slab and to each other. A star marks what is adsorbed. Energies are electronic, with no zero-point energy unless they say so. PET-MAD ran with D3 dispersion. A covered cell keeps its whole layer, and no barrier to getting through that is counted. Against 15 barriers of small molecules on Ru, Rh, Ir and NiAl, derived from measurements (three are those of functionals that match molecular beams, one of them RPBE), the mean absolute error was 0.41 eV (46% of the mean size) in rev-vdW-DF2, 0.50 (55%) in r²SCAN+rVV10, 0.35 (39%) in optB88-vdW and 0.16 (18%) in RPBE. On average rev-vdW-DF2 put the 7 from the gas 0.56 eV (77%) too low, the 5 splittings on the surface 0.29 eV (31%) too low and the 3 recombinations 0.28 eV (22%) too high. In rev-vdW-DF2, 29 differences between them of over 0.2 eV (0.87 on average) were 58% off, and 86% had the right sign. So rev-vdW-DF2 missed our pass mark (0.2 eV and 25%, with differences under 50% off and 85% right in sign). RPBE met it. Trends between faces are barely tested. No measured case had a halogen, a precursor or a large ligand, or was on Mo or a silicide. That check is of clean faces. Among spectators only two values were checked, water's binding among O on Ru and CO's barrier to burning among O on Rh (with 0.44 of a layer, against the measured 0.5), and the mean absolute error was 0.18 eV (20% of the mean size) in rev-vdW-DF2, 0.33 (37%) in r²SCAN+rVV10, 0.18 (21%) in optB88-vdW and 0.27 (30%) in RPBE. These are too few for a pass."], "members": [{"member": "none", "rev-vdW-DF2": 1.22, "r²SCAN+rVV10": 1.34, "optB88-vdW": 1.24, "RPBE": 1.21}, {"member": "O*, 10 in the cell, or 5.5 a nm²", "note": "Its own record lists doubts. ", "rev-vdW-DF2": 0.98, "r²SCAN+rVV10": 1.03, "optB88-vdW": 1.01, "RPBE": 1.1}], "agreement": {"margin": 0.05, "all methods but RPBE": {"on_each_member's_sign": {"agree": 2, "disagree": 0}, "on_each_pair's_order": {"agree": 1, "disagree": 0}}, "all methods": {"on_each_member's_sign": {"agree": 2, "disagree": 0}, "on_each_pair's_order": {"agree": 1, "disagree": 0}}, "r²SCAN+rVV10 against rev-vdW-DF2": {"on_each_member's_sign": {"agree": 2, "disagree": 0}, "on_each_pair's_order": {"agree": 1, "disagree": 0}, "mean_difference": 0.085, "mean_absolute_difference_as_percent_of_the_mean_size": 7.7, "mean_absolute_difference_in_changes_between_members_as_percent_of_their_mean_size": 29.2}, "optB88-vdW against rev-vdW-DF2": {"on_each_member's_sign": {"agree": 2, "disagree": 0}, "on_each_pair's_order": {"agree": 1, "disagree": 0}, "mean_difference": 0.025, "mean_absolute_difference_as_percent_of_the_mean_size": 2.3, "mean_absolute_difference_in_changes_between_members_as_percent_of_their_mean_size": 4.2}, "RPBE against rev-vdW-DF2": {"on_each_member's_sign": {"agree": 2, "disagree": 0}, "on_each_pair's_order": {"agree": 1, "disagree": 0}, "mean_difference": 0.055, "mean_absolute_difference_as_percent_of_the_mean_size": 5.9, "mean_absolute_difference_in_changes_between_members_as_percent_of_their_mean_size": 54.2}}}]}